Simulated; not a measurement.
{"formula": "Li2SnP6O18", "space_group": "P1", "property": "Mössbauer parameters", "of": {"nucleus": "119Sn"}, "method": {"name": "r²SCAN", "program": "dft", "known_error": "In our tests its isomer shifts missed 27 measured ones by 0.12 mm/s on average, and its splittings were typically a quarter off, and too large for tin(II)."}, "notes": ["The parameters are for atoms at rest. Velocities are for the γ ray of 23.87 keV. The splitting has the sign of eQVzz, for the excited level's tabulated quadrupole moment Q of −132 mb (Stone, IAEA, INDC(NDS)-0833, 2021).", "The isomer shift is against CaSnO₃ or SnO₂, from the density at the nucleus by a straight line that is fitted to the measured shifts of 27 sites. How well it ranks similar crystals hasn't been tested.", "Spin–orbit coupling is left out, which can move the gradients at and beside Sn. In our tests it moved some heavy elements' by next to nothing, and Bi's in Bi₂Se₃ by over half.", "The remaining notes are on the crystal's structure and ground state.", "The gap in r²SCAN is typically 20 to 30% too narrow, by our tests."], "structure": {"cell": {"a": 7.168, "b": 7.49, "c": 7.531, "alpha": 89.32, "beta": 73.93, "gamma": 67.85}, "sites": [["Li", "1a", 0, 0, 0], ["Li", "1a", 0.1812, 0.8263, 0.2679], ["Sn", "1a", 0.4885, 0.3992, 0.6551], ["P", "1a", 0.0489, 0.5637, 0.0115], ["P", "1a", 0.3566, 0.8744, 0.6376], ["P", "1a", 0.443, 0.1201, 0.3525], ["P", "1a", 0.6567, 0.5307, 1.0035], ["P", "1a", 0.7458, 0.9386, 0.5451], ["P", "1a", 0.8877, 0.3122, 0.2468], ["O", "1a", 0.0033, 0.4579, 0.1938], ["O", "1a", 0.0306, 0.1069, 0.2234], ["O", "1a", 0.0622, 0.7465, 0.0634], ["O", "1a", 0.2059, 0.0104, 0.7985], ["O", "1a", 0.2362, 0.4172, 0.8694], ["O", "1a", 0.3371, 0.9719, 0.449], ["O", "1a", 0.3423, 0.6797, 0.6158], ["O", "1a", 0.3556, 0.3015, 0.4903], ["O", "1a", 0.4372, 0.1403, 0.1622], ["O", "1a", 0.4732, 0.6667, 0.1449], ["O", "1a", 0.5977, 0.8241, 0.6287], ["O", "1a", 0.6348, 0.4683, 0.8244], ["O", "1a", 0.6665, 0.1203, 0.6792], ["O", "1a", 0.6811, 0.0038, 0.3599], ["O", "1a", 0.7304, 0.3998, 0.4327], ["O", "1a", 0.7703, 0.3328, 0.0886], ["O", "1a", 0.8455, 0.6065, 0.9433], ["O", "1a", 0.9693, 0.8126, 0.4976]], "relaxed_in": "r²SCAN", "starting_structure": "a calculated one from the Alexandria database"}, "values": {"sites": {"Sn": {"isomer_shift_mm_per_s": -0.34, "quadrupole_splitting_mm_per_s": 0.39, "Vzz_1e21_V_per_m2": -4.68, "asymmetry": 0.07, "Vzz_axis": "at 31° to its shortest bond (to O)"}}}, "ground_state": {"method": "r²SCAN", "program": "dft", "energy_above_hull_meV_per_atom": 33, "magnetic_order": "none"}, "notes_on_the_results": {"notes": ["By Löwdin's projections, Sn's valence shell holds 0.73 s and 1.35 p electrons, of which the p orbital along the axis of Vzz holds 0.46 electrons, and the two across it 0.45 each on average. These counts move charge from anions to cations, so they compare only between sites with like neighbours, and to about 0.03 electron. In our tests an imbalance of under 0.2 electron followed the gradient poorly. In a few test crystals an s electron was worth about +3.6 mm/s of shift, and a p electron −0.4."]}, "run_times": {"this_property": ["r²SCAN single point with electric field gradients (27 atoms, 120 k-points): 37 s on 16 vCPUs (Intel Xeon).", "r²SCAN single point (27 atoms, 120 k-points): 59 s on 16 vCPUs (Intel Xeon).", "Together these used 26 vCPU-minutes."]}}